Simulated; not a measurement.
{"material": "amorphous Ni₄₅Hf₃₁P₂₄", "family": "amorphous metals", "design": {"base": "Ni", "second": "Hf", "second_percent": 31, "third": "P", "third_percent": 24, "fourth": null, "fourth_percent": 0}, "nominal_atomic_percent": {"Hf": 31.0, "Ni": 45.0, "P": 24.0}, "method": "One cell of this glass, which learned potentials quenched from the melt and DFT then relaxed. One cell's values scatter about the glass's. So fast a quench leaves more disorder than a real glass has, and the composition may really crystallise or unmix. VASP then calculated the cells in r²SCAN at one k-point, without spin. A cell counts as relaxed if no force is over 0.15 eV/Å. For the moduli, our DFT code relaxed the atoms of this cell further, to a tolerance of 0.01 eV/Å, in r²SCAN at one k-point, at VASP's volume and with spin treated as in VASP. Atoms moved by up to 0.29 Å, so the moduli are of a slightly different structure from the other values'. Our DFT code then relaxed the atoms again under each of six strains, at ±1%. A cell gives no moduli if an atom then moves by over 0.15 Å. One k-point is coarse for a metal, so a finer mesh could move the moduli either way. The moduli are Voigt's averages, an upper bound. Neighbours are counted within the mean of their solid-angle shells (but within 0.4 Å of the sum of their covalent radii for a pair of B or P with B, Si, P or Ge), and their means are over the atoms. The mean bond length averages each kind of bond's median. The formation energy is from the elements' crystals and molecules, whose runs had their own cutoff and k-meshes, with no correction.", "check_against_measurements": {"summary": "Against measurements on amorphous metals, this method's mean error, and its root-mean-square error in a change, were: density 3% high and 9% (31 cases); Young's modulus 9% low and 17% (58 cases, and 2 with no value). Over amorphous materials of all sorts, they were 1% high and 2% for 50 bond lengths, and 1% high and 13% for 53 coordination numbers. No formation energy or thermal conductivity was compared. Magnetisations were compared almost only for alloys rich in Fe, Co and Ni. The spins start parallel, so a dilute alloy can keep a moment here and really be no ferromagnet, as Co₄₅Y₅₅ did, with 0.12 T. Moduli for which DFT relaxed the atoms under strain, as here, weren't compared with measurements. In those that were, a learned potential proposed how the atoms shift, which relaxes them less fully, and so gives stiffer values. So this record's method is probably further below measured moduli, on average, than that comparison shows.", "properties": {"density": {"bar": "missed, with an error in a change of 9%, against a bar of 5.5% and 80% for predicting no change", "least_change_taken_as_resolved": "10%"}, "Young's modulus": {"bar": "unchecked", "least_change_taken_as_resolved": "22%"}}}, "atoms_in_the_cell": {"Hf": 31, "Ni": 45, "P": 24}, "density_g_per_cm3": 10.424, "youngs_modulus_gpa": 132.78, "mean_coordination": 10.9, "mean_bond_length_angstrom": 2.66, "formation_energy_ev_per_atom": -0.743, "bulk_modulus_gpa": 173.498, "shear_modulus_gpa": 48.373, "failures": [], "structure_from_the_learned_potential": {"cubic_cell_side_angstrom": 11.243, "positions_angstrom": {"Hf": [[0.211, 0.537, 5.0], [9.962, 9.241, 6.442], [6.672, 8.396, 10.168], [1.966, 9.536, 2.863], [3.805, 6.834, 9.427], [4.164, 3.975, 5.474], [7.776, 1.581, 5.062], [4.204, 9.713, 0.707], [11.184, 5.238, 4.296], [8.133, 4.801, 3.95], [3.787, 3.052, 2.249], [7.057, 0.151, 8.247], [5.491, 4.129, 8.638], [10.479, 7.113, 0.051], [6.4, 1.355, 1.885], [2.404, 7.262, 5.039], [0.013, 2.693, 1.934], [4.091, 1.46, 10.206], [5.081, 9.832, 3.875], [3.32, 10.966, 7.462], [1.962, 4.038, 8.786], [10.166, 9.25, 2.638], [6.342, 7.501, 2.374], [9.991, 1.728, 7.768], [0.632, 0.707, 10.1], [8.554, 4.178, 0.382], [5.45, 8.616, 6.967], [0.849, 8.746, 9.025], [8.571, 6.198, 7.124], [8.863, 0.434, 0.297], [2.133, 5.479, 1.045]], "Ni": [[1.477, 1.635, 7.843], [9.239, 6.73, 2.427], [4.859, 7.37, 4.66], [2.226, 7.93, 0.213], [0.182, 8.253, 4.479], [1.729, 6.47, 7.831], [6.342, 0.06, 10.751], [5.523, 1.999, 6.625], [0.431, 2.972, 6.082], [4.553, 5.444, 1.863], [6.455, 4.126, 1.888], [1.36, 9.398, 6.233], [11.108, 6.94, 6.496], [8.238, 6.117, 9.731], [6.794, 4.057, 6.051], [8.508, 8.78, 0.883], [2.669, 10.333, 10.101], [2.636, 1.83, 5.686], [2.257, 0.773, 0.859], [10.661, 5.9, 8.903], [3.922, 4.182, 10.84], [6.21, 6.513, 8.383], [7.61, 10.25, 3.121], [9.521, 8.048, 8.936], [9.666, 10.546, 8.742], [8.43, 2.745, 2.517], [8.996, 3.998, 8.811], [2.742, 5.148, 3.558], [7.423, 9.973, 5.737], [0.776, 7.159, 2.386], [9.568, 0.741, 2.893], [2.075, 1.134, 3.301], [7.456, 2.242, 9.894], [0.779, 9.835, 0.479], [9.237, 3.766, 6.278], [3.496, 7.56, 2.612], [4.592, 1.168, 4.337], [3.999, 6.164, 6.923], [6.093, 2.984, 3.892], [6.006, 5.7, 10.968], [0.098, 4.294, 10.856], [1.863, 4.974, 5.999], [5.704, 5.312, 3.922], [10.067, 2.757, 4.289], [7.299, 7.645, 4.852]], "P": [[0.408, 10.926, 7.607], [2.043, 2.935, 0.053], [2.723, 10.858, 4.954], [9.435, 7.19, 4.682], [0.317, 0.165, 2.037], [4.443, 7.177, 0.571], [1.673, 3.205, 4.149], [6.05, 6.105, 6.073], [6.716, 9.967, 1.227], [2.943, 8.339, 7.42], [10.079, 9.589, 10.679], [11.034, 4.77, 7.115], [9.136, 10.69, 4.606], [7.896, 6.667, 0.568], [4.879, 10.203, 9.434], [5.619, 11.145, 6.035], [5.916, 3.25, 11.174], [9.961, 2.507, 10.296], [10.757, 5.187, 1.722], [3.97, 0.47, 2.264], [7.869, 8.96, 7.874], [3.635, 2.35, 7.738], [1.304, 6.312, 10.013], [7.538, 2.713, 7.616]]}}, "structure_relaxed_by_dft": {"cubic_cell_side_angstrom": 11.242, "positions_angstrom": {"Hf": [[0.142, 0.49, 4.964], [9.922, 9.21, 6.364], [6.684, 8.487, 10.115], [1.893, 9.509, 2.858], [3.86, 6.706, 9.475], [4.201, 4.063, 5.44], [7.656, 1.686, 4.98], [4.21, 9.754, 0.731], [11.228, 5.278, 4.319], [8.218, 4.784, 3.769], [3.701, 3.03, 2.374], [6.895, 0.26, 8.221], [5.649, 4.034, 8.728], [10.559, 7.143, 0.102], [6.338, 1.234, 2.09], [2.429, 7.281, 5.131], [11.209, 2.671, 1.9], [3.81, 1.454, 10.081], [4.921, 9.784, 4.016], [3.355, 10.996, 7.413], [1.876, 3.993, 8.832], [10.069, 9.261, 2.773], [6.376, 7.568, 2.35], [10.069, 1.796, 7.782], [0.633, 0.624, 10.12], [8.534, 4.218, 0.259], [5.442, 8.63, 7.023], [0.779, 8.707, 8.978], [8.61, 6.136, 7.087], [8.883, 0.418, 0.347], [2.227, 5.466, 1.063]], "Ni": [[1.466, 1.582, 7.861], [9.287, 6.755, 2.409], [4.87, 7.375, 4.725], [2.232, 7.916, 0.227], [0.196, 8.176, 4.51], [1.811, 6.475, 7.85], [6.321, 0.334, 10.766], [5.485, 2.046, 6.682], [0.398, 2.933, 5.986], [4.63, 5.425, 1.953], [6.261, 3.829, 1.453], [1.33, 9.412, 6.293], [11.115, 6.931, 6.569], [8.237, 6.113, 9.698], [6.824, 4.099, 6.0], [8.54, 8.812, 0.884], [2.661, 10.25, 10.061], [2.655, 1.852, 5.648], [2.159, 0.737, 0.933], [10.735, 5.981, 8.918], [4.169, 4.023, 11.03], [6.226, 6.509, 8.408], [7.519, 10.048, 3.15], [9.465, 8.051, 8.888], [9.577, 10.545, 8.736], [8.36, 2.76, 2.367], [9.135, 4.041, 8.734], [2.702, 5.2, 3.585], [7.381, 9.981, 5.81], [0.798, 7.168, 2.377], [9.412, 0.726, 2.857], [1.993, 1.122, 3.336], [7.886, 2.132, 9.722], [0.737, 9.766, 0.485], [9.256, 3.738, 6.176], [3.519, 7.572, 2.694], [4.797, 1.263, 4.338], [4.043, 6.146, 6.97], [6.069, 3.195, 3.718], [5.989, 5.872, 10.933], [0.093, 4.345, 10.917], [1.883, 4.933, 6.063], [5.896, 5.483, 3.921], [10.002, 2.752, 4.198], [7.311, 7.699, 4.827]], "P": [[0.289, 10.9, 7.629], [2.088, 2.93, 0.138], [2.606, 10.829, 4.975], [9.432, 7.161, 4.696], [0.211, 0.123, 2.08], [4.42, 7.206, 0.647], [1.679, 3.239, 4.148], [6.096, 6.146, 6.127], [6.747, 10.033, 1.124], [2.966, 8.401, 7.561], [10.044, 9.585, 10.655], [11.023, 4.694, 7.173], [9.01, 10.801, 4.644], [7.926, 6.722, 0.544], [4.899, 10.298, 9.492], [5.603, 11.187, 6.002], [6.083, 2.568, 10.922], [10.08, 2.489, 10.351], [10.743, 5.184, 1.76], [3.895, 0.436, 2.368], [7.902, 9.153, 7.889], [3.576, 2.401, 7.659], [1.362, 6.292, 10.03], [7.621, 2.732, 7.505]]}}, "run_times": ["tight r²SCAN relaxation in our DFT code, 6 runs (100 atoms): 36 to 77 s each on 16 vCPUs (AMD EPYC, Intel Xeon).", "r²SCAN relaxations in our DFT code at a strain of each sign, 29 runs (100 atoms): 62 to 206 s each on 16 vCPUs (AMD EPYC, Intel Xeon)."]}